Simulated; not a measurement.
{"formula": "Ag4Au2In3", "space_group": "P-1", "property": "plasma frequency and Fermi velocity", "method": {"name": "r²SCAN", "program": "The DFT code and BoltzTraP2 26.3.1", "known_error": "In our tests on 28 metals, its plasma frequencies missed the measured ones by 13% in the median and were mostly too high, most of all in the magnets Fe and FeSn, at 1.7 and 2.6 times the measured."}, "notes": ["BoltzTraP2 interpolated the bands from 5412 irreducible k-points. The sums over the Fermi surface are at 300 K, without spin–orbit coupling. The plasma frequency is Drude's, unscreened. All electrons are taken to have one mean free path λ, which isn't calculated. Correlations that make electrons heavier are left out."], "values": {"plasma_frequency_eV": 7.01, "rms_fermi_velocity_1e5_m_per_s": 11.7, "resistivity_times_mean_free_path_1e-16_ohm_m2": 12.2, "lowest_plasma_frequency_eV": 6.28, "highest_plasma_frequency_eV": 7.66, "resistivity_times_mean_free_path_along_best_axis_1e-16_ohm_m2": 10.6, "resistivity_times_mean_free_path_along_worst_axis_1e-16_ohm_m2": 14.9}, "structure": {"cell": {"a": 5.183, "b": 5.138, "c": 7.586, "alpha": 76.43, "beta": 81.14, "gamma": 60.1}, "sites": [["Ag", "2i", 0.0109, 0.2052, 0.334], ["Ag", "2i", 0.3293, 0.3344, 0.9957], ["Au", "2i", 0.3272, 0.1256, 0.6694], ["In", "1a", 0, 0, 0], ["In", "2i", 0.3406, 0.5306, 0.3338]], "relaxed_in": "r²SCAN", "starting_structure": "a calculated one from the Alexandria database"}, "ground_state": {"method": "r²SCAN", "program": "dft", "energy_above_hull_meV_per_atom": 74, "magnetic_order": "none"}, "notes_on_the_results": {"notes": ["The plasma frequency is 7.66 eV at 9° from [11−1], 7.02 at 19° from the normal to the bc plane and 6.28 at 9° from [011], with a root mean square of 7.01. On their own k-mesh, these sums have 0.26 states per eV and atom at the Fermi level.", "The resistivity times λ is 10.6 × 10⁻¹⁶ Ω m² at 9° from [11−1], 11.9 at 10° from [1−10] and 14.9 at 9° from [011], with a harmonic mean of 12.2."]}, "run_times": {"this_property": ["r²SCAN single point with band energies, 13 runs (9 atoms, 288 k-points): from 16 s (bands at 217 k-points) to 30 s (bands at 892 k-points) on 16 vCPUs (AMD EPYC), summing to 5.6 min.", "BoltzTraP2, band interpolation and Boltzmann transport, 3 runs (9 atoms, 7 bands): from 13 s (677 irreducible k-points) to 26 s (1,784 irreducible k-points) on 4 vCPUs (Intel Xeon), summing to 53 s.", "BoltzTraP2, band interpolation and Boltzmann transport (9 atoms, 7 bands, 5,412 irreducible k-points): 64 s on 32 vCPUs (Intel Xeon).", "Together these used 2.1 vCPU-hours."]}}